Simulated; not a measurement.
{"step": "CH3CC* + O* → CH2CC* + OH*", "face": "Co(0001)", "about": "Part of a network of reactions for the thermal atomic layer deposition of Co on itself. The slab was cut from the crystal at rev-vdW-DF2's lattice (a = 2.478, c = 4.003 Å), and is 6.0 Å thick, with its lowest 50% of atoms held. It's a magnet in rev-vdW-DF2, with up to 1.7 μB on an atom, and the learned potentials that proposed its structures take no spin. In rev-vdW-DF2's tests of this slab with Cl, CO and an adatom, a finer k-mesh than the energies' moved an energy of adsorption by up to 0.02 eV (1.2%), a wider cell (where the site was the same) by 0.01 eV (0.7%), and more held layers by 0.02 eV (0.9%), where the percentages are of those energies' mean size. r²SCAN+rVV10 makes the clean slab a stronger magnet than rev-vdW-DF2 does (1.80 μB an atom against 1.67), and can stand apart on it: counted from CH₄ and H₂, it puts a C atom 0.67 eV higher, against at most 0.13 on the pure metals without spin.", "method": "Plane-wave PAW DFT in our DFT code. rev-vdW-DF2 made the structures and vibrations, from starts that learned potentials proposed, and r²SCAN+rVV10, optB88-vdW and RPBE are single points on those structures. optB88-vdW is close kin to rev-vdW-DF2, so their agreement shows little, and RPBE has no dispersion, so it binds large fragments too weakly. A star marks what is adsorbed. Each fragment is alone in its cell on a clean face, where a film that grows is crowded and rough. Energies are electronic, with no zero-point energy unless they say so. The slab is Co64, with its lowest 32 atoms held, in a cell of 0.85 nm² by 22.5 Å, with a dipole correction. Its k-mesh is 2×2 shifted for structures and 3×3 shifted for energies, which are extrapolated from a Gaussian smearing of 0.2 eV. Each energy had a search for lower electronic states. rev-vdW-DF2's also tested for a magnet, and the other methods have spin only where it found one. Wavenumbers are with the slab held still, so by the reduced mass the stretch of a bond to one of its atoms is too low, by up to about half where that atom is much the lighter. Reactants and products are each at their lowest found, and apart, from runs that aren't among those timed here. Atoms count as bonded within 1.22 times the sum of their covalent radii plus 0.1 Å, and hollows of different stacking aren't told apart.", "search": "The learned potential PET-MAD began 18 scans and 40 guesses with the bonds half made, and refined the lowest, which it also tried at 24 other places. Another learned potential climbed from 32 copies of the lowest tops. DFT tried 4 of the lowest paths, and a lower one may exist. Moves between sites and conformers are taken to be faster than the step. One calculator jumped between all these structures, which is the likely cause of any warning on its trajectory's energy.", "known_errors": ["Against 15 barriers of small molecules on Ru, Rh, Ir and NiAl, derived from measurements (three are those of functionals that match molecular beams, one of them RPBE), the mean absolute error was 0.41 eV (46% of the mean size) in rev-vdW-DF2, 0.50 (55%) in r²SCAN+rVV10, 0.35 (39%) in optB88-vdW and 0.16 (18%) in RPBE. On average rev-vdW-DF2 put the 7 from the gas 0.56 eV (77%) too low, the 5 splittings on the surface 0.29 eV (31%) too low and the 3 recombinations 0.28 eV (22%) too high. In rev-vdW-DF2, 29 differences between them of over 0.2 eV (0.87 on average) were 58% off, and 86% had the right sign. So rev-vdW-DF2 missed our pass mark (0.2 eV and 25%, with differences under 50% off and 85% right in sign). RPBE met it. Trends between faces are barely tested. No measured case had a halogen, a precursor or a large ligand, or was on Mo or a silicide.", "A random 162 steps were searched again on PET-MAD alone, about three times as hard and from another seed. In rev-vdW-DF2 its top was over 0.1 eV lower (about 14% of a typical barrier) in 24, and that much higher in 11. Only 10 of the lower ones were converged saddles that lead to the products, and those were at most 0.5 eV lower.", "As a test of the program alone, VASP made r²SCAN+rVV10 single points on the same structures for 1099 steps of smaller fragments without spin. Its barriers differed from our DFT code's by a mean 0.004 eV (0.6% of their mean size), and by at most 0.03."], "outcome": "The top is a saddle that was converged on DFT's forces, with a negative curvature along its mode. DFT relaxations from its two sides gave the structures before and after it. Those could stop at 0.05 eV/Å, so either may be a shelf and no true minimum.", "top_above_the_reactants_eV": {"rev-vdW-DF2": 1.37, "r²SCAN+rVV10": 1.37, "optB88-vdW": 1.38, "RPBE": 1.43, "range": "0.06 eV, 4% of their mean size (0.01 eV without RPBE)"}, "reaction_energy_eV": {"rev-vdW-DF2": 0.56, "r²SCAN+rVV10": 0.39, "optB88-vdW": 0.6, "RPBE": 0.7, "range": "0.31 eV, 55% of their mean size (0.21 eV without RPBE)", "signs": "agree"}, "rates": {"about": "By transition-state theory, at kT/h over the highest in free energy of the top and the two sides, with no tunnelling, diffusion or count of equivalent paths. Where two fragments meet, a constant is per site, and is to be multiplied by both coverages. The adsorbate's atoms vibrate harmonically on a rigid slab, with imaginary modes and those under 50 cm⁻¹ raised to that, which understates the entropy of what is loosely bound.", "°C": [200, 300, 400], "forward": {"rev-vdW-DF2_zero_point_change_to_the_top_eV": -0.16, "rev-vdW-DF2_prefactor_over_the_top_at_300_°C_per_s": "4.0e+12", "log10_rate_constant_per_s": {"rev-vdW-DF2": [-0.4, 1.9, 3.6], "r²SCAN+rVV10": [-0.4, 1.9, 3.6], "optB88-vdW": [-0.5, 1.8, 3.5], "RPBE": [-1.0, 1.4, 3.2], "range": [0.6, 0.5, 0.4], "range_without_RPBE": [0.1, 0.1, 0.1]}}, "backward": {"rev-vdW-DF2_zero_point_change_to_the_top_eV": -0.11, "rev-vdW-DF2_prefactor_over_the_top_at_300_°C_per_s": "4.2e+12", "log10_rate_constant_per_s": {"rev-vdW-DF2": [5.2, 6.5, 7.4], "r²SCAN+rVV10": [3.3, 5.0, 6.1], "optB88-vdW": [5.5, 6.8, 7.6], "RPBE": [6.0, 7.2, 8.0], "range": [2.7, 2.2, 1.9], "range_without_RPBE": [2.2, 1.8, 1.5]}}}, "in_rev-vdW-DF2": {"apart": {"CH3CC*": "C to 3 Co (×2)", "O*": "O to 3 Co", "CH2CC*": "C to 3 Co (×2); C to 1 Co", "OH*": "O to 3 Co"}, "along_the_path": {"before": {"eV_against_the_top_on_the_structures_mesh": -1.1, "parting_C3–H6_Å": 1.1, "forming_H6–O7_Å": 2.76, "bonded": "C to 3 Co (×2); O to 3 Co"}, "top": {"eV_against_the_top_on_the_structures_mesh": 0.0, "parting_C3–H6_Å": 1.48, "forming_H6–O7_Å": 1.17, "bonded": "C to 3 Co; C to 1 Co; O to 3 Co"}, "after": {"eV_against_the_top_on_the_structures_mesh": -0.28, "parting_C3–H6_Å": 3.4, "forming_H6–O7_Å": 0.97, "bonded": "C to 3 Co; C to 1 Co; O to 3 Co"}}, "at_the_top": {"bonds_to_the_slab_Å": {"C1–Co(s)": [1.83, 1.94, 1.97], "C2–Co(s)": [2.01], "O7–Co(s)": [1.91, 1.96, 2.02]}, "own_bonds_Å": {"C1–C2": 1.35, "C2–C3": 1.4, "C3–H4": 1.1, "C3–H5": 1.09, "H6–O7": 1.17}, "bader_charge_e": -1.4, "bader_charges_e": {"C1": -0.51, "C2": -0.29, "C3": -0.11, "H4": 0.05, "H5": 0.05, "H6": 0.45, "O7": -1.04}, "work_function_eV": {"clean": 5.21, "with_it": 4.88}, "d_band_centre_of_the_bonded_atoms_when_clean_eV": -1.39, "moment_of_the_cell_μB": {"clean": 106.89, "with_it": 105.27}, "largest_move_of_a_slab_atom_Å": 0.12, "wavenumbers_cm-1": "1305i 141 161 283 291 292 338 354 406 520 551 580 891 1012 1016 1151 1248 1395 1593 2991 3079", "structure_Å": "C1 0.00 0.00 1.25; C2 -0.82 0.91 1.81; C3 -1.67 1.19 2.88; H4 -1.60 0.54 3.76; H5 -1.91 2.24 3.09; H6 -2.96 0.87 2.21; O7 -3.76 0.73 1.38; Co(s) 1.24 -0.66 0.06; Co(s) -0.07 1.58 0.08; Co(s) -1.31 -0.70 0.00; Co(s) -3.75 -0.67 0.08; Co(s) -5.02 1.54 0.11; Co(s) -2.53 1.57 0.02"}}, "run_times": ["a search for a fragment's poses with the learned potential PET-MAD (70 atoms): 377 s on 16 vCPUs (Intel Xeon).", "a search for a step's saddles with the learned potential PET-MAD (71 atoms): 1,759 s on 16 vCPUs (Intel Xeon).", "rev-vdW-DF2 search for a saddle and its ends in our DFT code, with the learned potential PET-MAD choosing the steps, 2 runs (71 atoms): 639 to 1,530 s each on 16 vCPUs (AMD EPYC, Intel Xeon).", "rev-vdW-DF2 relaxation of a slab in our DFT code (64 atoms): 82 s on 16 vCPUs (Intel Xeon).", "rev-vdW-DF2 single point on a slab in our DFT code, with a search for lower electronic states, 3 runs (64 to 71 atoms): 138 to 583 s each on 16 vCPUs (Intel Xeon).", "r²SCAN+rVV10 single point on a slab in our DFT code, with a search for lower electronic states, 2 runs (64 to 71 atoms): 241 to 395 s each on 16 vCPUs (AMD EPYC).", "optB88-vdW single point on a slab in our DFT code, with a search for lower electronic states, 2 runs (64 to 71 atoms): 277 to 526 s each on 16 vCPUs (Intel Xeon).", "RPBE single point on a slab in our DFT code, with a search for lower electronic states, 2 runs (64 to 71 atoms): 124 to 180 s each on 16 vCPUs (AMD EPYC, Intel Xeon).", "searches for saddles and their ends with a learned potential, and not DFT (71 atoms): 14 s on one shared H100.", "rev-vdW-DF2 force constants of an adsorbate by finite differences in our DFT code, 2 runs (71 atoms): 452 to 1,000 s each on 16 vCPUs (Intel Xeon)."]}